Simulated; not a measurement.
{"formula": "Y3ScSb2", "space_group": "Ibam", "property": "magnetic ground state among collinear orders", "method": {"name": "r²SCAN+rVV10", "program": "dft", "known_error": "On metals with no moment on V to Ni or in an f shell in our tests, it told rightly whether a magnet has a net moment or is an antiferromagnet in 4 of 7, gave moments to 7 of 18 that have no magnetic order, and made weak magnets' moments several times too large. Its competing phases and elements may have used any of our builds. Put on one zero, their energies agreed within 0.13 meV per atom in nine of ten, but about one magnetic run in fifty ended in another state."}, "notes": ["The moments are spins alone, and a site's is that within a sphere whose radius is about 0.4 of its atom's shortest bond.", "A label such as Y1 counts that element's sites, in the structure's order.", "The values with spin–orbit coupling rest on a further run, with no atom moved and the spins started along c. All the others leave it out.", "The polarisation is averaged over about 0.1 eV."], "caution": "Some of these results are doubtful; see the notes after them.", "structure": {"cell": {"a": 6.209, "b": 16.628, "c": 6.217}, "sites": [["Y", "4a", 0, 0, 0.25], ["Y", "8j", 0.2497, 0.1756, 0], ["Sc", "4b", 0.5, 0, 0.25], ["Sb", "8j", 0.2442, 0.3635, 0]], "relaxed_in": "r²SCAN+rVV10", "starting_structure": "a calculated one from the Alexandria database"}, "values": {"magnetic_order": "ferromagnetic", "kind_of_order_is_decided_in_this_method": false, "net_moment_μB_per_formula_unit": 0.54, "magnetisation_T": 0.039, "site_moments_μB": {"Y1": 0.22, "Sc": 0.25}, "spin_polarisation_at_fermi_level_percent": 20, "with_spin_orbit": {"sizes_of_spin_moments_μB": {"Y": {"from": 0.02, "to": 0.22}, "Sc": 0.24}, "net_spin_moment_μB_per_formula_unit": 0.55}, "without_it_on_the_same_k_points": {"sizes_of_spin_moments_μB": {"Y": {"from": 0.02, "to": 0.22}, "Sc": 0.23}, "net_spin_moment_μB_per_formula_unit": 0.55}, "list_of_orders": [{"order": "parallel spins", "energy_meV_per_magnetic_atom": 0}, {"order": "spins opposed in none of the Sc–Y1 pairs at 3.10 Å, none of the Y1–Y1 pairs at 3.11 Å, none of the Sc–Sc pairs at 3.11 Å, none of the Y1–Y1 pairs at 6.21 Å and all of the Sc–Y1 pairs at 8.31 Å", "energy_meV_per_magnetic_atom": 2.2}, {"order": "spins opposed in none of the Sc–Y1 pairs at 3.10 Å, all of the Sc–Sc pairs at 3.11 Å, none of the Y1–Y1 pairs at 6.21 Å and all of the Sc–Y1 pairs at 8.31 Å (0.3 μB on only half of the Y and 0.3 μB on only half of the Sc)", "energy_meV_per_magnetic_atom": 6.7}, {"order": "spins opposed in all of the Sc–Y1 pairs at 3.10 Å, none of the Y1–Y1 pairs at 3.11 Å, none of the Sc–Sc pairs at 3.11 Å, none of the Y1–Y1 pairs at 6.21 Å and none of the Sc–Y1 pairs at 8.31 Å (0.1 μB on Y)", "energy_meV_per_magnetic_atom": 11.8}]}, "ground_state": {"method": "r²SCAN+rVV10", "program": "dft", "energy_above_hull_meV_per_atom": 13}, "notes_on_the_results": {"notes": ["By their coarse meshes of k-points, the list's energies can be several meV off.", "The magnetic order is undecided, since the lowest states are too close to rank with confidence. One of them has opposed spins and no net moment, and the values are for another. DFT often gives a metal weak moments that the real one lacks, so this one's may not be real.", "This is the lowest state found from 18 collinear starts. The list's distances and energies, per magnetic atom, are from rougher runs with fewer k-points, on the structure relaxed from parallel spins. With the full k-points, and relaxed only where that promised a gain, the best other state lies 2.2 meV per magnetic atom higher. The list leaves out further states, from +6.8 up. The atoms that count as magnetic here are 1/3 of the Y and all of the Sc."]}}